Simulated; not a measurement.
{"material": "amorphous Zn₆₄In₃₆ oxide", "nominal_atomic_percent": {"In": 16.51, "O": 54.13, "Zn": 29.36}, "how_its_cells_were_made": "The learned potential PET-MAD-S 1.6 cooled 6 melts of about 97 atoms (starting temperature 3000 to 3300 K) at 68 to 590 K/ps, with its pressure corrected to DFT's, to 45% of their starting temperature, and then to 300 K in a few ps. VASP, in r²SCAN+rVV10 without spin, then relaxed each glass's atoms and volume at 0 K. Springs kept the hot anions from pairing. So fast a quench leaves more disorder than a real glass has, and the composition may really crystallise or unmix.", "cell": "Number 6 of 6. One cell's values scatter about the glass's.", "atoms_in_the_cell": {"In": 16, "O": 53, "Zn": 29}, "structure": {"method": "A learned potential's quench, last relaxed in r²SCAN+rVV10 by our DFT code.", "cubic_cell_side_angstrom": 10.7, "positions_angstrom": {"In": [[5.12, 8.31, 5.57], [6.35, 8.0, 2.65], [3.35, 2.95, 4.8], [8.14, 1.52, 10.31], [2.68, 0.03, 3.45], [10.53, 0.84, 5.6], [7.36, 10.58, 7.76], [1.43, 5.37, 2.36], [8.43, 10.65, 2.83], [2.22, 7.41, 7.85], [10.64, 2.3, 2.16], [6.44, 5.05, 5.09], [9.07, 6.81, 7.77], [8.58, 3.59, 7.35], [2.88, 0.1, 6.72], [0.56, 8.22, 4.9]], "O": [[9.45, 2.94, 9.65], [4.62, 9.48, 2.31], [9.18, 3.83, 2.14], [8.13, 7.5, 9.45], [5.82, 6.5, 1.36], [5.94, 10.31, 9.43], [1.99, 8.82, 3.49], [3.08, 6.38, 1.64], [1.64, 3.17, 9.01], [0.18, 7.9, 8.51], [7.28, 9.52, 1.36], [10.02, 5.0, 7.84], [0.85, 0.12, 9.46], [8.45, 4.18, 5.14], [6.23, 1.83, 0.25], [0.96, 9.89, 6.39], [1.52, 6.83, 6.02], [5.09, 4.02, 8.67], [4.0, 1.55, 7.69], [1.45, 0.8, 1.9], [1.98, 1.32, 5.09], [2.33, 8.38, 0.05], [9.41, 0.88, 1.17], [3.02, 4.76, 3.76], [7.19, 5.43, 7.13], [5.11, 7.03, 9.41], [7.43, 4.75, 10.69], [9.69, 9.29, 3.8], [9.65, 1.55, 3.88], [4.05, 1.65, 3.21], [6.78, 9.37, 4.24], [9.02, 10.31, 6.52], [5.23, 3.44, 5.56], [3.7, 0.66, 0.17], [2.53, 4.08, 6.43], [9.31, 7.33, 5.78], [10.36, 2.34, 7.02], [5.47, 6.74, 4.25], [8.8, 10.49, 9.28], [2.51, 5.77, 9.13], [6.34, 4.19, 3.11], [0.15, 6.49, 3.5], [0.14, 5.76, 0.47], [1.46, 3.51, 1.39], [6.92, 1.37, 3.23], [4.16, 6.78, 6.72], [8.16, 6.75, 2.96], [4.15, 10.13, 5.17], [10.14, 8.73, 0.83], [7.26, 2.0, 7.85], [3.27, 9.25, 8.14], [6.45, 8.84, 7.06], [4.37, 3.65, 1.12]], "Zn": [[10.44, 9.78, 8.12], [3.02, 8.31, 1.93], [2.63, 10.08, 9.89], [5.75, 3.8, 10.47], [0.8, 4.02, 7.17], [2.98, 2.2, 1.18], [7.5, 5.22, 1.94], [3.24, 3.88, 8.27], [5.44, 5.82, 7.9], [1.27, 4.59, 10.17], [5.17, 8.75, 8.61], [5.64, 2.52, 2.21], [8.31, 8.91, 5.32], [9.27, 5.82, 4.45], [5.5, 0.19, 3.89], [8.43, 9.03, 10.55], [5.49, 10.4, 0.76], [0.32, 10.44, 0.67], [3.01, 5.78, 5.43], [9.73, 7.76, 2.41], [9.36, 4.47, 0.18], [4.81, 1.25, 9.41], [3.58, 6.69, 10.51], [0.25, 1.87, 8.94], [8.11, 2.94, 3.65], [5.56, 2.68, 7.24], [0.52, 7.54, 10.42], [4.56, 5.24, 2.38], [6.76, 6.58, 10.35]]}}, "density": {"method": "The volume that VASP's r²SCAN+rVV10 gave after the learned potential's quench.", "known_error": "It was 4% from the measured density (root mean square) in 45 oxide glasses and dense films.", "g_per_cm3": 6.21}, "thermal_conductivity": {"method": "Calculated by the harmonic theory of Allen and Feldman, in r²SCAN+rVV10 without spin, by our plane-wave PAW DFT code. That relaxed the cell's atoms again at its volume, to 0.003 eV/Å, and found its force constants by perturbation theory, at 500 eV and Γ. They were interpolated to 4×4×4 wavevectors, with the long-ranged forces of the Born charges. A mode's diffusivity sums its couplings to the others by the heat flux, and we gave that sum's delta function a Gaussian's standard deviation of 0.93 meV, which is four spacings of the lower half of the modes. The modes have Bose–Einstein statistics, and the structure is frozen at every temperature. Anharmonicity, the long free paths of sound waves, any electrons' heat and a film's interfaces are left out.", "known_error": "It usually reads low, and it failed its check on films. For about 55 bulk oxide glasses at room temperature, it gave a median 0.8 of the measured value, and 0.65 to 1.1 for eight in ten. About a quarter of those were measured as diffusivities, which we multiplied by our own heat capacities. For 19 oxide and nitride films the median was 0.8 too, but that range was 0.5 to 1.6, and it predicted the changes between one laboratory's films no better than assuming none. In–Zn and In–Ga–Zn oxides read 0.45 to 0.75, and no oxide of Hf or Zr could be checked. Other temperatures are nearly unchecked, and the cold values can be much lower still, as Si₃N₄'s was at 100 K.", "at_300_k_w_per_m_k": 0.815, "along_x_y_and_z_at_300_k_w_per_m_k": [0.82, 0.831, 0.794], "by_temperature_w_per_m_k": {"100 K": 0.495, "150 K": 0.629, "200 K": 0.717, "250 K": 0.775, "300 K": 0.815, "400 K": 0.862, "500 K": 0.887, "600 K": 0.902}}, "dielectric_response": {"method": "Perturbation theory in r²SCAN+rVV10 by our DFT code, on a shifted 2×2×2 mesh, with the ions' part from the harmonic modes at Γ. One soft mode can dominate that part in a cell.", "known_error": "These weren't themselves checked against measurements. In 356 oxide cells both constants were a median 2% above those of a method in VASP, whose static constant erred by about 25% against measured oxides. That one was 1.6 to 1.8 times too high for five of nine films with much La or Zr, and only 0.4 to 0.6 of the four highest measured constants, those of Nb₂O₅, SrTa₂O₆, LaLuO₃ and a bismuth borate.", "electronic_dielectric_constant": 4.54, "static_dielectric_constant": 15.4, "mean_born_charges_e": {"In": 3.2, "O": -2.13, "Zn": 2.12}}, "notes_on_the_results": {"remarks": ["1 of the 6 melts showed Bragg peaks at first, and ended amorphous only when cooled again, faster."]}, "run_times": ["r²SCAN+rVV10 relaxation, perturbation theory with a field and Allen–Feldman sums in our DFT code (98 atoms): 865 s on 16 vCPUs (AMD EPYC)."]}